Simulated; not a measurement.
{"material": "amorphous Al₂O₃", "defect": "Re in place of Al", "method": "These results are calculated by density functional theory, in the hybrid HSE06 unless a key names another functional. The film is modelled by 6 periodic cells, with no surface, which were chosen from 8 for a low energy and a wide gap. First the learned potential PET-MAD-S 1.6 quenched them from the melt at about 60 K/ps, with springs to keep hot anions from pairing. r²SCAN then aged each by keeping whichever of over 100 local disturbances lowered it, and r²SCAN+rVV10 relaxed it to zero stress. Plain r²SCAN then relaxed its atoms once more. Each site is a random Al atom of a cell. The film only relaxes about the defect, and isn't melted or annealed with it, so an impurity that was there during growth may be bonded otherwise. Our plane-wave PAW DFT code relaxed each charge at fixed volume and spin, first in r²SCAN (500 eV) from distorted starts and from the neighbouring charges' structures, and then in HSE06 (450 eV) from the best of those, at the k-point (¼, ¼, ¼), with Γ too for the band edges. Spin–orbit coupling and zero-point motion are left out. Charged cells have Kumagai and Oba's correction, and vertical levels that of Gake et al., both in our own code, with the film's dielectric constants from perturbation theory in r²SCAN, at Γ in one to three of its cells.", "known_error": "In our tests, mostly on vacancies, H and main-group guests in oxides and nitrides, a site's thermodynamic level in HSE06 moved by 0.05 eV in VASP at the same structures (root mean square), by 0.2 in a cell four times as large, and by 0.2 with 60% more starts, which moved a mean of six sites by 0.1. Most hardly moved, and a few by 1 eV or more. Those starts moved HSE06's vertical levels by 0.4 eV, and formation energies in both HSE06 and r²SCAN by 0.2, apart from two sites in Si₃N₄. Where we compared them, HSE06's gaps of such cells lay from about 1.5 eV under measured ones (SiO₂ and AlN) to about 1 over (Nb₂O₅), so whether a level near an edge is in a real film's gap isn't settled.", "check_against_measurements": "In HSE06, eleven vertical levels in amorphous oxides were 0.9 eV from measured absorption, photoemission and detrapping energies (root mean square), which misses our bar of 0.6, though an absorption also has the attraction that these leave out. The error in a change was 1.2 eV, against 2.1 for predicting none. HSE06's thermodynamic levels in two silicate glasses failed against redox potentials in melts: under 80% of pairs were in order, and changes were worse than predicting none. A melt compensates each charge and these cells don't, and the errors follow the defect's charge, by about 1 eV for each unit.", "definitions": "A level is the Fermi level at which two relaxed charges are equal in energy, whatever barrier lies between them. A vertical level keeps the atoms of its first charge, and has no attraction between electron and hole. Each method's edges are its own highest filled and lowest empty levels of the same cell with nothing added. They can be tail states, and they and the film's own traps can lie on the miscoordinated atoms that a fast quench leaves. U is the level at which a charge gains an electron less that at which it loses one. It is given only at sites where every carrier is on or beside the defect, and the spin on the Re changes in both steps with no bond between anions made or broken, so its mean needn't be the difference of the mean levels. A carrier counts as spread if under about half of it lies in a sphere of 15 atoms' volume. So small a cell can't hold a shallow, hydrogen-like state. A state with no unpaired electron is spin-restricted. Each method has its own state of each charge, which is the lowest that it found, except that one with a spread carrier has to be 0.7 eV lower to count, and one with a carrier trapped elsewhere 0.5 eV. Charges that weren't tried can be lower, as the film itself can trap further carriers. A bond is any contact within 0.45 Å of the covalent radii's sum that no third atom bridges at over 80°. Formation energies have the Fermi level at the method's own valence edge, and exchange atoms with hcp Re and fcc Al. They leave out what the glass itself gained, where undoing the defect shows a gain. If the Re held all the change, its formal valence would be the charge plus 3. An atom's spin or share is that in its Voronoi cell.", "charges_tried": ["+3", "+2", "+1", "0", "−1"], "charges_left_out_as_too_large_for_the_cell": ["+4"], "site": "1 of 6", "place_angstrom": [0.96, 8.06, 4.69], "bonds_of_the_Al_that_was_there_in_r2scan": "O at 1.72, O at 1.74, O at 1.79, O at 1.83 Å", "the_host_cells_atoms_by_number_of_bonds_in_r2scan": {"Al": {"4": 16, "5": 25, "6": 3}, "O": {"3": 57, "4": 9}}, "structure_before_relaxing_made_from_the_r2scan_host": {"lattice_angstrom": [[10.449, 0.259, -0.019], [0.262, 10.756, 0.165], [-0.018, 0.166, 10.526]], "positions_angstrom": {"Al1": [6.58, 10.98, 6.12], "Al2": [1.52, 3.31, 2.31], "Al3": [10.37, 10.93, 10.51], "Al4": [8.77, 9.14, 6.63], "Al5": [7.98, 6.15, 5.68], "Al6": [7.41, 5.79, 0.95], "Al7": [1.61, 1.05, 4.25], "Al8": [8.69, 9.91, 3.99], "Al9": [6.87, 8.11, 9.58], "Al10": [3.22, 6.97, 6.41], "Al11": [0.59, 3.12, 9.96], "Al12": [7.49, 10.69, 8.89], "Al13": [1.97, 8.17, 0.34], "Al14": [7.81, 3.78, 6.49], "Al15": [9.69, 1.61, 2.25], "Al16": [3.84, 7.44, 8.91], "Al17": [6.01, 8.2, 6.85], "Al18": [8.77, 5.45, 8.91], "Al19": [4.64, 2.1, 4.0], "Al20": [2.36, 0.94, 8.54], "Al21": [9.95, 7.95, 9.27], "Al22": [9.3, 7.01, 3.03], "Al23": [0.28, 5.63, 0.72], "Al24": [6.92, 1.86, 1.5], "Al25": [3.53, 3.02, 10.41], "Al26": [8.29, 2.46, 8.82], "Al27": [2.07, 0.73, 1.0], "Al28": [0.48, 2.52, 6.94], "Al29": [1.43, 8.69, 7.69], "Al30": [2.34, 6.33, 3.1], "Al31": [4.79, 7.46, 1.51], "Al32": [3.37, 9.71, 3.6], "Al33": [5.03, 2.28, 7.23], "Al34": [3.55, 10.23, 6.75], "Al35": [7.92, 4.07, 3.42], "Al36": [2.69, 4.0, 5.0], "Al37": [4.94, 5.2, 5.42], "Al38": [5.03, 4.35, 2.28], "Al39": [3.0, 4.25, 7.91], "Al40": [9.11, 1.53, 5.36], "Al41": [6.05, 3.78, 9.64], "Al42": [5.94, 10.16, 3.1], "Al43": [8.3, 9.64, 1.15], "O44": [1.94, 4.58, 3.37], "O45": [7.37, 9.26, 7.85], "O46": [2.87, 2.28, 4.47], "O47": [5.61, 1.81, 5.51], "O48": [8.24, 3.07, 4.85], "O49": [7.26, 5.09, 9.97], "O50": [0.45, 1.38, 5.6], "O51": [5.01, 6.96, 5.99], "O52": [10.07, 8.86, 7.75], "O53": [2.48, 8.13, 3.67], "O54": [6.75, 4.95, 2.36], "O55": [8.8, 0.74, 9.12], "O56": [8.7, 5.3, 7.07], "O57": [3.09, 5.77, 5.11], "O58": [8.58, 5.74, 4.06], "O59": [0.42, 1.44, 0.49], "O60": [3.13, 1.2, 10.1], "O61": [4.38, 0.35, 3.52], "O62": [6.9, 3.4, 7.97], "O63": [2.2, 10.81, 2.81], "O64": [1.96, 10.34, 7.85], "O65": [0.55, 2.14, 3.14], "O66": [9.4, 3.76, 9.33], "O67": [7.03, 10.84, 1.94], "O68": [7.63, 7.79, 6.01], "O69": [8.44, 10.92, 6.26], "O70": [6.68, 4.94, 5.61], "O71": [0.93, 1.95, 8.52], "O72": [2.21, 3.86, 9.5], "O73": [0.57, 3.97, 1.0], "O74": [9.1, 6.2, 1.45], "O75": [1.55, 7.63, 6.25], "O76": [3.39, 8.48, 7.52], "O77": [3.28, 6.01, 8.01], "O78": [5.64, 2.51, 2.51], "O79": [9.16, 0.23, 1.28], "O80": [1.66, 3.81, 6.61], "O81": [7.11, 9.7, 10.31], "O82": [8.29, 7.22, 9.16], "O83": [4.59, 4.06, 4.02], "O84": [6.38, 7.2, 0.72], "O85": [4.09, 6.06, 2.31], "O86": [1.51, 6.75, 1.33], "O87": [4.86, 3.98, 0.5], "O88": [5.26, 9.76, 6.36], "O89": [4.51, 3.19, 8.81], "O90": [9.11, 2.58, 7.05], "O91": [0.46, 6.75, 3.66], "O92": [5.56, 7.6, 8.55], "O93": [9.7, 9.16, 10.57], "O94": [8.35, 2.8, 2.16], "O95": [4.81, 8.87, 2.59], "O96": [3.57, 1.15, 7.28], "O97": [8.56, 8.64, 2.68], "O98": [4.19, 3.9, 6.51], "O99": [6.98, 2.36, 10.28], "O100": [3.71, 7.99, 10.61], "O101": [1.62, 10.07, 10.91], "O102": [6.21, 0.95, 7.76], "O103": [2.65, 10.26, 5.2], "O104": [9.19, 0.72, 3.74], "O105": [2.79, 2.45, 1.48], "O106": [7.01, 10.05, 4.48], "O107": [9.82, 9.03, 5.05], "O108": [10.35, 6.18, 9.54], "O109": [1.44, 7.9, 9.27], "Re110": [0.96, 8.06, 4.69]}}, "gap_in_hse06_ev": 5.67, "gap_in_r2scan_ev": 4.57, "levels": [{"charges": "+3/+2", "above_valence_edge_in_hse06_ev": 0.83, "below_conduction_edge_in_hse06_ev": 4.84, "above_valence_edge_in_r2scan_ev": 0.13}, {"charges": "+2/+1", "above_valence_edge_in_hse06_ev": 1.61, "below_conduction_edge_in_hse06_ev": 4.06, "above_valence_edge_in_r2scan_ev": 0.89}, {"charges": "+1/0", "above_valence_edge_in_hse06_ev": 3.64, "below_conduction_edge_in_hse06_ev": 2.04, "above_valence_edge_in_r2scan_ev": 2.85}, {"charges": "0/−1", "above_valence_edge_in_hse06_ev": 5.05, "below_conduction_edge_in_hse06_ev": 0.62, "above_valence_edge_in_r2scan_ev": 4.13}], "vertical_levels": [{"from_charge": "+3", "to_charge": "+2", "above_valence_edge_in_hse06_ev": 2.39, "below_conduction_edge_in_hse06_ev": 3.28}, {"from_charge": "+2", "to_charge": "+3", "above_valence_edge_in_hse06_ev": -0.48, "below_conduction_edge_in_hse06_ev": 6.15, "notes_on_hse06": ["Here it lies within the valence band."]}, {"from_charge": "+2", "to_charge": "+1", "above_valence_edge_in_hse06_ev": 3.33, "below_conduction_edge_in_hse06_ev": 2.34}, {"from_charge": "+1", "to_charge": "+2", "above_valence_edge_in_hse06_ev": 0.32, "below_conduction_edge_in_hse06_ev": 5.36}, {"from_charge": "+1", "to_charge": "0", "above_valence_edge_in_hse06_ev": 4.87, "below_conduction_edge_in_hse06_ev": 0.8}, {"from_charge": "0", "to_charge": "+1", "above_valence_edge_in_hse06_ev": 2.19, "below_conduction_edge_in_hse06_ev": 3.49}, {"from_charge": "0", "to_charge": "−1", "above_valence_edge_in_hse06_ev": 6.13, "below_conduction_edge_in_hse06_ev": -0.46, "notes_on_hse06": ["Here it lies within the conduction band."]}, {"from_charge": "−1", "to_charge": "0", "above_valence_edge_in_hse06_ev": 3.7, "below_conduction_edge_in_hse06_ev": 1.97}], "u_by_charge_in_hse06_ev": {"+2": 0.78, "+1": 2.03, "0": 1.41}, "states_in_hse06": [{"charge": "+3", "unpaired_electrons": 1, "carriers": "on or beside the defect", "lowest_of_the_charges_tried_at_fermi_levels": "below 0.83 eV", "formation_energy_in_r2scan_ev": 3.45, "correction_included_in_hse06_ev": 2.66, "bonds_of_the_added_Re": "O at 1.70, O at 1.82, O at 1.85, O at 1.90, O at 2.03 Å", "atoms_with_most_spin": [{"atom": "Re110", "spin": 0.68}, {"atom": "O107", "spin": 0.14, "from_the_added_atom_angstrom": 1.8, "bonds": "Re at 1.85, Al at 1.85, Al at 2.02 Å"}], "unpaired_electrons_tried_in_either_method": [1, 3], "starts": {"HSE06": 1, "r²SCAN": 15}, "largest_force_ev_per_angstrom": 0.033, "relaxed_positions_of_atoms_that_moved_over_0.15_angstrom": {"Al7": [1.5, 1.23, 4.11], "Al9": [6.71, 8.1, 9.72], "Al10": [3.62, 6.76, 6.57], "Al16": [3.67, 7.47, 9.05], "Al17": [6.13, 8.22, 6.95], "Al21": [9.64, 7.99, 9.29], "Al29": [1.48, 8.64, 7.85], "Al30": [2.46, 6.25, 2.88], "Al37": [5.08, 5.07, 5.37], "O51": [5.34, 6.77, 6.15], "O53": [2.55, 8.04, 3.48], "O57": [3.25, 5.81, 5.17], "O65": [0.49, 2.27, 3.07], "O68": [7.77, 7.85, 6.02], "O70": [6.82, 4.81, 5.34], "O75": [1.36, 7.41, 6.25], "O76": [3.28, 8.32, 7.33], "O77": [3.43, 5.93, 8.12], "O82": [8.08, 7.22, 9.1], "O91": [0.39, 7.05, 3.68], "O92": [5.4, 7.83, 8.63], "O100": [3.74, 8.05, 10.78], "O103": [2.48, 9.77, 5.18], "O107": [9.95, 9.2, 5.07], "O108": [10.25, 6.32, 9.5], "O109": [1.8, 7.8, 9.31], "Re110": [1.19, 8.25, 4.78]}}, {"charge": "+2", "unpaired_electrons": 2, "carriers": "on or beside the defect", "lowest_of_the_charges_tried_at_fermi_levels": "above 0.83 eV and below 1.61 eV", "formation_energy_in_r2scan_ev": 3.58, "correction_included_in_hse06_ev": 1.35, "bonds_of_the_added_Re": "O at 1.79, O at 1.87, O at 1.88, O at 1.88, O at 2.20 Å", "atoms_with_most_spin": [{"atom": "Re110", "spin": 1.42}, {"atom": "O91", "spin": 0.15, "from_the_added_atom_angstrom": 1.9, "bonds": "Al at 1.77, Re at 1.88, Al at 2.21 Å"}, {"atom": "O107", "spin": 0.13, "from_the_added_atom_angstrom": 1.9, "bonds": "Al at 1.82, Re at 1.87, Al at 2.03 Å"}, {"atom": "O75", "spin": 0.11, "from_the_added_atom_angstrom": 1.8, "bonds": "Re at 1.79, Al at 1.89, Al at 1.93 Å"}], "other_minima": [{"uncorrected_energy_over_this_in_hse06_ev": 0.44, "unpaired_electrons": 0}], "unpaired_electrons_tried_in_either_method": [0, 2], "starts": {"HSE06": 2, "r²SCAN": 12}, "largest_force_ev_per_angstrom": 0.017, "relaxed_positions_of_atoms_that_moved_over_0.15_angstrom": {"Al10": [3.33, 6.88, 6.48], "O53": [2.55, 8.13, 3.46], "O91": [0.44, 6.94, 3.7], "O103": [2.57, 9.97, 5.2], "Re110": [1.15, 8.37, 4.69]}}, {"charge": "+1", "unpaired_electrons": 3, "carriers": "on or beside the defect", "lowest_of_the_charges_tried_at_fermi_levels": "above 1.61 eV and below 3.64 eV", "formation_energy_in_r2scan_ev": 4.47, "correction_included_in_hse06_ev": 0.45, "bonds_of_the_added_Re": "O at 1.88, O at 1.89, O at 1.95, O at 2.00, O at 2.23 Å", "atoms_with_most_spin": [{"atom": "Re110", "spin": 2.24}, {"atom": "O75", "spin": 0.17, "from_the_added_atom_angstrom": 1.9, "bonds": "Al at 1.83, Al at 1.87, Re at 1.88 Å"}, {"atom": "O107", "spin": 0.15, "from_the_added_atom_angstrom": 2.0, "bonds": "Al at 1.77, Al at 1.85, Re at 2.00 Å"}, {"atom": "O91", "spin": 0.14, "from_the_added_atom_angstrom": 1.9, "bonds": "Al at 1.75, Re at 1.89, Al at 2.18 Å"}], "other_minima": [{"uncorrected_energy_over_this_in_hse06_ev": 0.57, "unpaired_electrons": 1}], "unpaired_electrons_tried_in_either_method": [1, 3], "starts": {"HSE06": 2, "r²SCAN": 11}, "largest_force_ev_per_angstrom": 0.047, "relaxed_positions_of_atoms_that_moved_over_0.15_angstrom": {"Al32": [3.49, 9.75, 3.5], "O53": [2.72, 8.09, 3.51], "O91": [0.48, 6.99, 3.61], "O103": [2.57, 10.09, 5.15], "O107": [9.68, 8.98, 5.14], "Re110": [1.13, 8.48, 4.57]}}, {"charge": "0", "unpaired_electrons": 4, "carriers": "on or beside the defect", "lowest_of_the_charges_tried_at_fermi_levels": "above 3.64 eV and below 5.05 eV", "formation_energy_in_r2scan_ev": 7.31, "bonds_of_the_added_Re": "O at 1.94, O at 2.00, O at 2.02, O at 2.11, O at 2.25 Å", "atoms_with_most_spin": [{"atom": "Re110", "spin": 3.03}, {"atom": "O75", "spin": 0.21, "from_the_added_atom_angstrom": 2.1, "bonds": "Al at 1.77, Al at 1.77, Re at 2.11 Å"}, {"atom": "O107", "spin": 0.15, "from_the_added_atom_angstrom": 2.0, "bonds": "Al at 1.75, Al at 1.82, Re at 2.02 Å"}, {"atom": "O91", "spin": 0.15, "from_the_added_atom_angstrom": 1.9, "bonds": "Al at 1.75, Re at 1.94, Al at 2.05 Å"}], "other_minima": [{"uncorrected_energy_over_this_in_hse06_ev": 0.09, "unpaired_electrons": 2}], "unpaired_electrons_tried_in_either_method": [0, 2, 4], "starts": {"HSE06": 2, "r²SCAN": 12}, "largest_force_ev_per_angstrom": 0.016, "relaxed_positions_of_atoms_that_moved_over_0.15_angstrom": {"Al32": [3.49, 9.74, 3.49], "O53": [2.76, 8.09, 3.56], "O91": [0.52, 6.91, 3.67], "O103": [2.56, 10.15, 5.13], "O107": [9.61, 8.95, 5.13], "Re110": [1.07, 8.58, 4.5]}}, {"charge": "−1", "unpaired_electrons": 3, "carriers": "on or beside the defect", "lowest_of_the_charges_tried_at_fermi_levels": "above 5.05 eV", "formation_energy_in_r2scan_ev": 11.45, "correction_included_in_hse06_ev": 0.02, "bonds_of_the_added_Re": "O at 1.96, O at 2.04, O at 2.10, O at 2.19, O at 2.27 Å", "atoms_with_most_spin": [{"atom": "Re110", "spin": 2.33}, {"atom": "O91", "spin": 0.13, "from_the_added_atom_angstrom": 2.0, "bonds": "Al at 1.74, Re at 1.96, Al at 1.98 Å"}, {"atom": "O75", "spin": 0.13, "from_the_added_atom_angstrom": 2.2, "bonds": "Al at 1.75, Al at 1.75, Re at 2.19 Å"}], "other_minima": [{"uncorrected_energy_over_this_in_hse06_ev": 0.01, "unpaired_electrons": 1}, {"uncorrected_energy_over_this_in_hse06_ev": 0.32, "unpaired_electrons": 5, "carriers": "some trapped elsewhere in the film"}], "unpaired_electrons_tried_in_either_method": [1, 3, 5], "starts": {"HSE06": 3, "r²SCAN": 13}, "largest_force_ev_per_angstrom": 0.021, "relaxed_positions_of_atoms_that_moved_over_0.15_angstrom": {"Al8": [8.86, 9.84, 4.03], "Al15": [9.57, 1.61, 2.39], "Al32": [3.55, 9.72, 3.46], "Al42": [6.1, 10.14, 3.15], "O53": [2.75, 8.12, 3.38], "O59": [0.51, 1.42, 0.33], "O61": [4.51, 0.3, 3.6], "O63": [2.42, 10.87, 2.72], "O68": [7.47, 7.75, 6.16], "O95": [5.0, 8.9, 2.54], "O103": [2.6, 10.12, 5.09], "O104": [9.01, 0.78, 3.83], "O107": [9.56, 8.73, 5.19], "Re110": [1.06, 8.58, 4.44]}}]}